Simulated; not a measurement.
{"formula": "Fe13Zn3", "space_group": "Amm2", "property": "electric field gradients and quadrupole couplings", "method": {"name": "r²SCAN", "program": "dft", "known_error": "In our tests on 74 crystals, none a known magnet or with a U, 83 quadrupole couplings lay typically 10% from the measured ones, but small ones can be far off, and in four salts with nearly degenerate d orbitals Fe's Mössbauer splittings were mostly 1.6 to 3 times too large."}, "notes": ["The gradients are for atoms at rest. Vzz is the tensor's principal value of largest size. A coupling is the size of eQVzz/h, for the isotope's tabulated quadrupole moment Q (Stone, IAEA, INDC(NDS)-0833, 2021). A site's number counts its element's sites in the structure's order.", "The gradients are those of the magnetic state, whose order, uneven filling of the orbitals or slight distortion can give a site a gradient or an asymmetry that the structure's symmetry forbids. Where it makes a site's atoms differ, the largest is given. An NQR line leaves out the hyperfine field of that order, which would split it.", "The remaining notes are on the crystal's structure and ground state.", "r²SCAN puts the magnetic metals Cr, Fe and Co too low in energy beside many of their compounds, so one that has been made can seem unstable, most of all where that element is among its competing phases.", "r²SCAN can give a metal moments that are too large, or that the real one lacks, and can choose the wrong order."], "caution": "Some of these results are doubtful; see the notes after them.", "values": {"sites": {"Fe1": {"Vzz_1e21_V_per_m2": 4.58, "asymmetry": 0.88}, "Fe2": {"Vzz_1e21_V_per_m2": -3.14, "asymmetry": 0.3}, "Fe3": {"Vzz_1e21_V_per_m2": -3.48, "asymmetry": 0.74}, "Fe4": {"Vzz_1e21_V_per_m2": 3.18, "asymmetry": 0.19}, "Fe5": {"Vzz_1e21_V_per_m2": 3.79, "asymmetry": 0.37}, "Fe6": {"Vzz_1e21_V_per_m2": 4.0, "asymmetry": 0.3}, "Fe7": {"Vzz_1e21_V_per_m2": 3.09, "asymmetry": 0.4}, "Zn1": {"Vzz_1e21_V_per_m2": -1.59, "asymmetry": 0.78, "Vzz_axis": "along b", "isotope": "67Zn", "quadrupole_coupling_size_MHz": 4.68, "highest_NQR_line_MHz": 1.28}, "Zn2": {"Vzz_1e21_V_per_m2": 2.31, "asymmetry": 0.39, "Vzz_axis": "at 30° to its shortest bond (to Fe)", "isotope": "67Zn", "quadrupole_coupling_size_MHz": 6.81, "highest_NQR_line_MHz": 1.99}}}, "structure": {"cell": {"a": 5.863, "b": 8.115, "c": 8.114}, "sites": [["Fe", "2a", 0, 0, -0.0056], ["Fe", "2a", 0, 0, 0.4908], ["Fe", "2b", 0.5, 0, 0], ["Fe", "4c", 0.2469, 0, 0.2452], ["Fe", "4d", 0, 0.2458, 0.2402], ["Fe", "4e", 0.5, 0.2431, 0.2437], ["Fe", "8f", 0.2472, 0.247, 0.9937], ["Zn", "2b", 0.5, 0, 0.4927], ["Zn", "4c", 0.251, 0, 0.7448]], "relaxed_in": "r²SCAN", "starting_structure": "a calculated one from the Alexandria database"}, "ground_state": {"method": "r²SCAN", "program": "dft", "energy_above_hull_meV_per_atom": 26, "magnetic_order": "ferromagnetic"}, "notes_on_the_results": {"notes": ["At Fe1, Fe2, Fe3, Fe4, Fe5, Fe6 and Fe7, a coarser mesh of k-points may change the gradient by up to a quarter, or by 0.04 × 10²¹ V/m² where it is small.", "Where the asymmetry is near 1, Vzz's sign and axis say little."]}, "run_times": {"this_property": ["r²SCAN single point with electric field gradients, 2 runs (16 atoms, spin-polarised): 2.1 min (432 k-points) and 4.0 min (1,008 k-points) on 16 vCPUs (Intel Xeon)."]}}